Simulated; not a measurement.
{"formula": "Ni8Al2Sb", "space_group": "C2/m", "property": "orbital make-up of the electronic states", "method": {"name": "r²SCAN, with Löwdin's projections of the states", "program": "our DFT code", "known_error": "In our tests on 61 crystals, our DFT code and VASP agreed within 0.05 eV on a centre and 1 point on a share nine times in ten, but another choice of orbitals often changes a share by 10 to 60% of itself, and typically moves a centre by 0.1 eV, or by 0.3 for an early metal's d and 0.7 for a metal's p."}, "notes": ["Our DFT code projects the states on free atoms' orbitals, made orthogonal by Löwdin's method, and our own script averages over energy, so counts and shares are approximate.", "A shell's centre is the mean energy of the middle 80% of its filled states, over all its element's atoms, and its marks are the means around their 10% and 90% points. Its count includes its share of the bonds, so a formally empty shell has one too.", "Energies are from the Fermi level, and states are counted down to −12 eV, or −17 for Al 3p, Sb 5s and Sb 5p. A shell may have gaps between its marks, so its centre is a mean and needn't be a level. Weight in a distant band can pull a mark far out, and the centre too.", "Densities of states are of both spins, and are converged to about 5%, except beside narrow peaks and in dips. Those at the Fermi level are averaged over about 0.1 eV, so beside a steep edge they take in its tail.", "The rest of the states lies in shells that aren't named, such as most elements' outer s, or in no orbital, as between the atoms. Most metals' empty p shells aren't projected on, so their neighbours' counts and shares take in part of that weight.", "These states are calculated without spin–orbit coupling, which would split Sb 5p."], "structure": {"cell": {"a": 12.821, "b": 3.672, "c": 5.674, "beta": 105.78}, "sites": [["Ni", "4i", 0.0942, 0, 0.4658], ["Ni", "4i", 0.1822, 0, 0.9153], ["Ni", "4i", 0.3527, 0, 0.7983], ["Ni", "4i", 0.458, 0, 0.2824], ["Al", "4i", 0.2796, 0, 0.3473], ["Sb", "2a", 0, 0, 0]], "relaxed_in": "r²SCAN", "starting_structure": "a calculated one from the Alexandria database"}, "values": {"filled_shells": {"Ni 3d": {"electrons_per_atom": 8.9, "centre_eV": -1.92, "lower_mark_eV": -3.7, "upper_mark_eV": -0.6}, "Al 3p": {"electrons_per_atom": 2.5, "centre_eV": -4.25, "lower_mark_eV": -7.7, "upper_mark_eV": -1.5}, "Sb 5s": {"electrons_per_atom": 1.6, "centre_eV": -11.05, "lower_mark_eV": -12.4, "upper_mark_eV": -5.1}, "Sb 5p": {"electrons_per_atom": 3.6, "centre_eV": -5.27, "lower_mark_eV": -7.5, "upper_mark_eV": -2.2}}, "states_at_the_fermi_level_per_eV_per_atom": 0.79, "mean_states_per_eV_per_atom_in_ranges_from_the_fermi_level": {"−1.5 to 0 eV": 1.87, "−0.3 to 0 eV": 1.05, "0 to 0.3 eV": 0.63, "0 to 1.5 eV": 0.41}, "shares_at_the_fermi_level_percent": {"Ni 3d": 80, "Al 3p": 6, "Sb 5p": 3, "Sb 5s": 1, "the rest": 9}, "states_at_the_fermi_level_per_eV_per_atom_of_its_element": {"Ni 3d": 0.87, "Al 3p": 0.28, "Sb 5s": 0.088, "Sb 5p": 0.3}}, "ground_state": {"method": "r²SCAN", "program": "our DFT code", "energy_above_hull_meV_per_atom": 82, "magnetic_order": "none"}, "notes_on_the_results": {"notes": ["Within 1.5 eV of the Fermi level the density of states, per eV and atom and averaged over about 0.1 eV, is highest (2.68) at −1.15 eV. It stays above half of that from −2.53 to −0.48 eV, which reaches beyond those 1.5 eV. Within 1.5 eV of the Fermi level it is lowest (0.25) at +1.40 eV."]}, "run_times": {"this_property": ["Our DFT code, r²SCAN single point with density of states (11 atoms, 700 k-points, 4,332-point k-mesh for the density of states): 64 s on 16 vCPUs (AMD EPYC)."]}}